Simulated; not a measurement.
{"step": "Al(N(CH3)2)(dmap)* → Al(N(CH3)2)* + dmap*", "abbreviations": {"dmap": "1-dimethylamino-2-propoxide, C5H12NO"}, "face": "η₂-CuAl(001)", "about": "Part of a network of reactions for the thermal atomic layer deposition of CuAl on itself. The slab was cut from the crystal at rev-vdW-DF2's lattice (a = 12.064, b = 4.085, c = 6.914 Å), and is 11.3 Å thick, with its lowest 70% of atoms held and Al and Cu outermost. That cell is monoclinic, with β = 124.9°. In rev-vdW-DF2 it had the lowest surface energy of 43 endings of 6 low-index faces that aren't polar, each in its smallest cell, at chemical potentials midway between those of the film's equilibria with its two neighbouring solids. In rev-vdW-DF2's tests of this slab with Cl, CO and an adatom, a finer k-mesh than the energies' moved an energy of adsorption by up to 0.02 eV (1.6%), a wider cell (where the site was the same) by 0.01 eV (1.1%), and more held layers by 0.05 eV (3.6%), where the percentages are of those energies' mean size. The film is taken to be this form of the crystal, though it may grow in another, or be amorphous.", "method": "Plane-wave PAW DFT in our DFT code. rev-vdW-DF2 made the structures and vibrations, from starts that learned potentials proposed, and r²SCAN+rVV10, optB88-vdW and RPBE are single points on those structures. optB88-vdW is close kin to rev-vdW-DF2, so their agreement shows little, and RPBE has no dispersion, so it binds large fragments too weakly. A star marks what is adsorbed. Each fragment is alone in its cell on a clean face, where a film that grows is crowded and rough. Energies are electronic, with no zero-point energy unless they say so. The slab is Al72Cu66, with its lowest 96 atoms held, in a cell of 1.48 nm² by 30 Å, with a dipole correction. Its k-mesh is 2×2 shifted for structures and 3×3 shifted for energies, which are extrapolated from a Gaussian smearing of 0.2 eV. Each energy had a search for lower electronic states. rev-vdW-DF2's also tested for a magnet, and the other methods have spin only where it found one. Wavenumbers are with the slab held still, so by the reduced mass the stretch of a bond to one of its atoms is too low, by up to about half where that atom is much the lighter. Reactants and products are each at their lowest found, and apart, from runs that aren't among those timed here. Atoms count as bonded within 1.22 times the sum of their covalent radii plus 0.1 Å, and hollows of different stacking aren't told apart.", "search": "The learned potential PET-MAD began 32 scans, and refined the lowest, which it also tried at 24 other places. Another learned potential climbed from 32 copies of the lowest tops. DFT tried 2 of the lowest paths, and a lower one may exist. Moves between sites and conformers are taken to be faster than the step. One calculator jumped between all these structures, which is the likely cause of any warning on its trajectory's energy.", "known_errors": ["Against 15 barriers of small molecules on Ru, Rh, Ir and NiAl, derived from measurements (three are those of functionals that match molecular beams, one of them RPBE), the mean absolute error was 0.41 eV (46% of the mean size) in rev-vdW-DF2, 0.50 (55%) in r²SCAN+rVV10, 0.35 (39%) in optB88-vdW and 0.16 (18%) in RPBE. On average rev-vdW-DF2 put the 7 from the gas 0.56 eV (77%) too low, the 5 splittings on the surface 0.29 eV (31%) too low and the 3 recombinations 0.28 eV (22%) too high. In rev-vdW-DF2, 29 differences between them of over 0.2 eV (0.87 on average) were 58% off, and 86% had the right sign. So rev-vdW-DF2 missed our pass mark (0.2 eV and 25%, with differences under 50% off and 85% right in sign). RPBE met it. Trends between faces are barely tested. No measured case had a halogen, a precursor or a large ligand, or was on Mo or a silicide.", "In all 26 whole reactions that were checked against tabulated enthalpies (of metal halides, carbonyls and RuO₄), all four methods put the way from the gaseous precursor to the film too far uphill, by a mean 1.6 to 1.9 eV a molecule (47% to 57% of the mean size). Their spread doesn't show this error, and how it's shared among the steps is unknown.", "A random 162 steps were searched again on PET-MAD alone, about three times as hard and from another seed. In rev-vdW-DF2 its top was over 0.1 eV lower (about 14% of a typical barrier) in 24, and that much higher in 11. Only 10 of the lower ones were converged saddles that lead to the products, and those were at most 0.5 eV lower.", "As a test of the program alone, VASP made r²SCAN+rVV10 single points on the same structures for 1099 steps of smaller fragments without spin. Its barriers differed from our DFT code's by a mean 0.004 eV (0.6% of their mean size), and by at most 0.03."], "outcome": "The top is a saddle that was converged on DFT's forces, with a negative curvature along its mode. DFT relaxations from its two sides gave the structures before and after it. Those could stop at 0.05 eV/Å, so either may be a shelf and no true minimum.", "top_above_the_reactants_eV": {"rev-vdW-DF2": 1.88, "r²SCAN+rVV10": 2.19, "optB88-vdW": 1.85, "RPBE": 1.56, "range": "0.63 eV, 34% of their mean size (0.34 eV without RPBE)"}, "reaction_energy_eV": {"rev-vdW-DF2": 0.39, "r²SCAN+rVV10": 0.54, "optB88-vdW": 0.39, "RPBE": 0.41, "range": "0.15 eV, 35% of their mean size (0.15 eV without RPBE)", "signs": "agree"}, "rates": {"about": "By transition-state theory, at kT/h over the highest in free energy of the top and the two sides, with no tunnelling, diffusion or count of equivalent paths. Where two fragments meet, a constant is per site, and is to be multiplied by both coverages. The adsorbate's atoms vibrate harmonically on a rigid slab, with imaginary modes and those under 50 cm⁻¹ raised to that, which understates the entropy of what is loosely bound.", "°C": [200, 300, 400], "forward": {"rev-vdW-DF2_zero_point_change_to_the_top_eV": -0.1, "rev-vdW-DF2_prefactor_over_the_top_at_300_°C_per_s": "1.2e+14", "log10_rate_constant_per_s": {"rev-vdW-DF2": [-5.0, -1.6, 0.8], "r²SCAN+rVV10": [-8.2, -4.3, -1.5], "optB88-vdW": [-4.7, -1.3, 1.0], "RPBE": [-1.5, 1.3, 3.3], "range": [6.7, 5.6, 4.8], "range_without_RPBE": [3.5, 3.0, 2.5]}}, "backward": {"rev-vdW-DF2_zero_point_change_to_the_top_eV": -0.08, "rev-vdW-DF2_prefactor_over_the_top_at_300_°C_per_s": "5.1e+13", "log10_rate_constant_per_s": {"rev-vdW-DF2": [-1.4, 1.3, 3.2], "r²SCAN+rVV10": [-3.0, -0.1, 2.0], "optB88-vdW": [-1.1, 1.5, 3.4], "RPBE": [2.3, 4.4, 5.8], "range": [5.3, 4.5, 3.8], "range_without_RPBE": [1.9, 1.6, 1.4]}}}, "in_rev-vdW-DF2": {"apart": {"Al(N(CH3)2)(dmap)*": "Al to 3 Al; O to 1 Al; N to 1 Al", "Al(N(CH3)2)*": "Al to 3 Al and 2 Cu; N to 1 Al", "dmap*": "O to 2 Al; N to 1 Al"}, "along_the_path": {"before": {"eV_against_the_top_on_the_structures_mesh": -1.56, "parting_Al1–N12_Å": 2.08, "bonded": "Al to 2 Al and 1 Cu; O to 1 Al; N to 1 Al"}, "top": {"eV_against_the_top_on_the_structures_mesh": 0.0, "parting_Al1–N12_Å": 3.94, "bonded": "Al to 2 Al and 1 Cu; O to 1 Al; N to 1 Al"}, "after": {"eV_against_the_top_on_the_structures_mesh": -0.59, "parting_Al1–N12_Å": 5.16, "bonded": "Al to 2 Al and 1 Cu; O to 1 Al; N to 1 Al (×2)"}}, "at_the_top": {"bonds_to_the_slab_Å": {"Al1–Al(s)": [2.64, 2.71], "Al1–Cu(s)": [2.83], "O8–Al(s)": [1.75], "N25–Al(s)": [1.97]}, "own_bonds_Å": {"C2–C6": 1.53, "C6–O8": 1.41, "C6–C9": 1.53, "C9–N12": 1.46, "N12–C13": 1.46, "N12–C17": 1.46, "Al1–N25": 2.03, "C21–N25": 1.48, "N25–C26": 1.48}, "bader_charge_e": -1.19, "bader_charges_e": {"Al1": 0.64, "C2": 0.02, "C6": 0.55, "O8": -1.35, "C9": 0.34, "N12": -0.95, "C13": 0.33, "C17": 0.34, "C21": 0.29, "N25": -1.53, "C26": 0.27}, "work_function_eV": {"clean": 4.1, "with_it": 3.81}, "d_band_centre_of_the_bonded_atoms_when_clean_eV": -3.42, "largest_move_of_a_slab_atom_Å": 0.33, "wavenumbers_cm-1": "52i 41 43 57 70 97 103 111 136 151 166 180 193 204 232 233 249 257 267 274 297 305 324 386 407 410 464 485 515 583 825 872 889 894 944 1020 1024 1034 1062 1071 1073 1080 1094 1114 1129 1136 1188 1202 1249 1267 1290 1327 1338 1354 1378 1384 1405 1407 1421 1423 1426 1428 1430 1434 1438 1440 1442 1449 1457 2777 2784 2800 2813 2868 2871 2922 2928 2932 2943 2950 2960 2982 2992 2995 3003 3005 3032", "structure_Å": "Al1 0.00 0.00 2.19; C2 -0.81 -6.82 3.35; H3 -1.82 -6.56 3.70; H4 -0.91 -7.50 2.48; H5 -0.28 -7.37 4.14; C6 -0.05 -5.56 2.94; H7 0.94 -5.89 2.53; O8 -0.78 -4.87 1.94; C9 0.18 -4.66 4.15; H10 -0.81 -4.38 4.55; H11 0.69 -5.27 4.95; N12 0.93 -3.44 3.89; C13 2.31 -3.69 3.50; H14 2.88 -4.21 4.30; H15 2.35 -4.31 2.59; H16 2.81 -2.73 3.29; C17 0.89 -2.56 5.05; H18 1.41 -1.62 4.83; H19 1.37 -3.02 5.95; H20 -0.15 -2.32 5.31; C21 -2.89 0.25 2.70; H22 -3.92 -0.10 2.50; H23 -2.77 0.34 3.79; H24 -2.76 1.25 2.25; N25 -1.91 -0.70 2.14; C26 -2.11 -2.01 2.79; H27 -1.35 -2.74 2.48; H28 -3.11 -2.41 2.54; H29 -2.06 -1.90 3.89; Al(s) 1.25 0.25 -0.12; Cu(s) -0.74 1.68 0.03; Al(s) -1.68 -0.74 0.19; Al(s) -0.26 -4.55 0.30"}}, "notes": ["Whatever has over nine atoms other than H is in a wider cell than the rest. Each energy is taken against its own cell's clean slab."], "run_times": ["a search for a fragment's poses with the learned potential PET-MAD (167 atoms): 1,313 s on 16 vCPUs (Intel Xeon).", "a search for a step's saddles with the learned potential PET-MAD (167 atoms): 4,727 s on 16 vCPUs (AMD EPYC).", "rev-vdW-DF2 search for a saddle and its ends in our DFT code, with the learned potential PET-MAD choosing the steps (167 atoms): 5,148 s on 16 vCPUs (Intel Xeon).", "rev-vdW-DF2 relaxation of a slab in our DFT code (138 atoms): 83 s on 16 vCPUs (AMD EPYC).", "rev-vdW-DF2 single point on a slab in our DFT code, with a search for lower electronic states, 2 runs (138 atoms): 58 to 892 s each on 16 vCPUs (AMD EPYC, Intel Xeon).", "r²SCAN+rVV10 single point on a slab in our DFT code, with a search for lower electronic states, 2 runs (138 to 167 atoms): 311 to 573 s each on 16 vCPUs (AMD EPYC, Intel Xeon).", "optB88-vdW single point on a slab in our DFT code, with a search for lower electronic states, 2 runs (138 to 167 atoms): 193 to 238 s each on 16 vCPUs (Intel Xeon).", "RPBE single point on a slab in our DFT code, with a search for lower electronic states, 2 runs (138 to 167 atoms): 166 to 177 s each on 16 vCPUs (Intel Xeon).", "searches for saddles and their ends with a learned potential, and not DFT (167 atoms): 39 s on one shared H100.", "a run of our DFT code that needed more memory (167 atoms): 1,141 s on 16 vCPUs (Intel Xeon).", "rev-vdW-DF2 single point on a slab in our DFT code, with a search for lower electronic states (167 atoms): 297 s on 32 vCPUs (AMD EPYC).", "rev-vdW-DF2 force constants of an adsorbate by finite differences in our DFT code, 5 runs (167 atoms): 1,323 to 1,962 s each on 16 vCPUs (AMD EPYC, Intel Xeon)."]}